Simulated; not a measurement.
{"formula": "Mg2SiO4", "space_group": "Pnma", "property": "relaxed structure and ground state", "method": {"name": "PBE0", "program": "dft", "in_general": "The crystal is relaxed with density functional theory in a plane-wave PAW code, using PBE0, a hybrid functional with a quarter of exact exchange, with spin. DFT starts from a learned potential's guess (PET-MAD or PET-OMat) where that lies near the starting structure, and from the starting structure too where the guess goes far. A few collinear magnetic orders are tried wherever a moment survives, and the relaxation keeps the starting symmetry unless such an order lowers it. All this is at 0 K, for perfectly ordered crystals, without zero-point energy, spin–orbit coupling, a Hubbard U or long-range dispersion forces. Here r²SCAN relaxes each crystal first and searches its magnetic orders. PBE0 then relaxes it again on a coarser k-mesh, and its energy is corrected to the usual mesh by the change that r²SCAN shows between the two. In HSE06, where we tested it, that leaves an error of about 2 meV per atom in an insulator, and up to 20 in a metal. Where both functionals give a crystal no moments and a gap of over 0.15 eV, and r²SCAN shows that the coarser mesh displaces its structure, that is corrected in the same way."}, "values": {"volume_Å3_per_atom": 10.34, "density_g_per_cm3": 3.23, "formation_energy_eV_per_atom": -2.944, "band_gap_eV": 7.44, "least_direct_gap_eV": 7.44, "magnetic_order": "none"}, "structure": {"cell": {"a": 10.201, "b": 5.977, "c": 4.75}, "sites": [["Mg", "4a", 0, 0, 0], ["Mg", "4c", 0.2229, 0.25, 0.4917], ["Si", "4c", 0.4063, 0.25, 0.9259], ["O", "4c", 0.0531, 0.25, 0.722], ["O", "4c", 0.4085, 0.25, 0.2657], ["O", "8d", 0.1627, 0.533, 0.277]], "relaxed_in": "PBE0", "starting_structure": "a measured one from the Crystallography Open Database", "before_relaxation": {"space_group": "Pnma", "cell": {"a": 10.201, "b": 5.983, "c": 4.755}, "sites": [["Mg", "4a", 0, 0, 0], ["Mg", "4c", 0.2227, 0.25, 0.4915], ["Si", "4c", 0.406, 0.25, 0.9264], ["O", "4c", 0.0531, 0.25, 0.7211], ["O", "4c", 0.4084, 0.25, 0.2653], ["O", "8d", 0.1627, 0.5332, 0.2778]]}}, "measured": ["Measured at an unlisted temperature: a = 10.201 Å, b = 5.983 Å and c = 4.755 Å (Yamazaki and Toraya, Journal of Applied Crystallography, 1999; COD 9014297). The relaxed volume is 0.2% smaller. In the measured cell, the relaxed fractional coordinates put every atom within 0.01 Å of its measured place."], "notes_on_the_results": {"notes": ["Relaxed Mg₂SiO₄: space group Pnma, 28 atoms in the primitive cell, 10.34 Å³ per atom, 3.23 g/cm³", "Neighbours: Mg1 has 6 O (2 at 2.07, 2 at 2.08 and 2 at 2.13 Å) [MgO₆ octahedron, angles 75 to 105°]. Mg2 has 6 O at 2.05 to 2.21 Å [MgO₆ octahedron, angles 72 to 110°]. Si has 4 O (1 at 1.61, 2 at 1.64 and 1 at 1.65 Å) [SiO₄ tetrahedron, angles 102 to 116°]. O1 has 1 Si at 1.65 Å and 3 Mg (1 at 2.05 and 2 at 2.07 Å). O2 has 1 Si at 1.61 Å and 3 Mg (2 at 2.08 and 1 at 2.18 Å). O3 has 1 Si at 1.64 Å and 3 Mg (1 at 2.07, 1 at 2.13 and 1 at 2.21 Å). The shortest Mg–Si distance is 2.69 Å, Mg–Mg 2.99 Å and Si–Si 3.62 Å.", "Formation energy: −2.944 eV per atom, from hcp Mg (space group P6_3/mmc), Si (space group Fd-3m) and O₂ molecules.", "Magnetism: no moments.", "r²SCAN had relaxed the crystal to 10.33 Å³ per atom.", "Band gap (PBE0): 7.44 eV, direct, at Γ. On this structure r²SCAN's gap is 5.66 eV, and direct."]}, "run_times": {"this_calculation": ["r²SCAN single point, 2 runs (28 atoms): 6 s (18 k-points) and 19 s (36 k-points, spin-polarised) on 4 vCPUs.", "r²SCAN single point, 2 runs (28 atoms, 140 k-points): 9 to 19 s each on 16 vCPUs.", "r²SCAN relaxation (28 atoms, 36 k-points, 4 steps): 8 s on 16 vCPUs (Intel Xeon).", "PBE0 relaxation (28 atoms, 18 k-points, 4 steps): 26 s on 16 vCPUs (AMD EPYC).", "r²SCAN single point with band energies (28 atoms, 36 k-points, bands at 72 k-points): 12 s on 16 vCPUs (AMD EPYC).", "r²SCAN single point with band energies (28 atoms, 36 k-points, bands at 4 k-points): 11 s on 4 vCPUs (AMD EPYC).", "PBE0 single point (28 atoms, 16 k-points): 24 s on 16 vCPUs (AMD EPYC).", "Together these used 29 vCPU-minutes."]}}